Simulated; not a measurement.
{"formula": "CsRbBeI4", "space_group": "P2_1/m", "property": "electric field gradients and quadrupole couplings", "method": {"name": "r²SCAN+rVV10", "program": "dft", "known_error": "In our tests on 74 crystals, 83 quadrupole couplings of various elements lay typically 10% from the measured ones, and within 25% four times in five, though small ones can be far off."}, "notes": ["The gradients are for atoms at rest. Vzz is the tensor's principal value of largest size. A coupling is the size of eQVzz/h, for the isotope's tabulated quadrupole moment Q (Stone, IAEA, INDC(NDS)-0833, 2021). A site's number counts its element's sites in the structure's order.", "Spin–orbit coupling is left out, which can move the gradients at and beside I. In our tests it moved some heavy elements' by next to nothing, and Bi's in Bi₂Se₃ by over half.", "The remaining notes are on the crystal's structure and ground state.", "The gap of a halide in r²SCAN+rVV10 is typically 25 to 35% too narrow, by our tests.", "With spin–orbit coupling a gap in r²SCAN+rVV10 is usually too narrow, so it needn't be nearer the real one than the gap without."], "caution": "Some of these results are doubtful; see the notes after them.", "values": {"sites": {"Cs": {"Vzz_1e21_V_per_m2": 2.1, "asymmetry": 0.56, "isotope": "133Cs", "quadrupole_coupling_size_MHz": 0.174, "highest_NQR_line_MHz": 0.036}, "Rb": {"Vzz_1e21_V_per_m2": 2.1, "asymmetry": 0.91, "isotope": "87Rb", "quadrupole_coupling_size_MHz": 6.79, "highest_NQR_line_MHz": 3.84}, "Be": {"Vzz_1e21_V_per_m2": 0.083, "asymmetry": 0.22, "isotope": "9Be", "quadrupole_coupling_size_MHz": 0.106, "highest_NQR_line_MHz": 0.053}, "I1": {"Vzz_1e21_V_per_m2": 28.2, "asymmetry": 0.07, "Vzz_axis": "towards a neighbouring Be", "isotope": "127I", "quadrupole_coupling_size_MHz": 469, "highest_NQR_line_MHz": 141}, "I2": {"Vzz_1e21_V_per_m2": 30.2, "asymmetry": 0.17, "Vzz_axis": "towards a neighbouring Be", "isotope": "127I", "quadrupole_coupling_size_MHz": 503, "highest_NQR_line_MHz": 150}, "I3": {"Vzz_1e21_V_per_m2": 27.5, "asymmetry": 0.04, "Vzz_axis": "towards a neighbouring Be", "isotope": "127I", "quadrupole_coupling_size_MHz": 458, "highest_NQR_line_MHz": 137}}}, "structure": {"cell": {"a": 7.293, "b": 7.912, "c": 10.675, "beta": 110.71}, "sites": [["Cs", "2e", 0.1567, 0.25, 0.3972], ["Rb", "2e", 0.3046, 0.25, 0.9696], ["Be", "2e", 0.6651, 0.25, 0.7779], ["I", "2e", 0.8379, 0.25, 0.0223], ["I", "2e", 0.8934, 0.25, 0.66], ["I", "4f", 0.4615, 0.0008, 0.7196]], "relaxed_in": "r²SCAN+rVV10", "starting_structure": "a calculated one from the Alexandria database"}, "ground_state": {"method": "r²SCAN+rVV10", "program": "dft", "energy_above_hull_meV_per_atom": 0, "magnetic_order": "none"}, "notes_on_the_results": {"notes": ["By Löwdin's projections, I1's p orbital along the axis of Vzz holds 1.59 electrons, and the two across it 1.90 each on average; I2's p orbital along the axis of Vzz holds 1.58 electrons, and the two across it 1.86 each on average; I3's p orbital along the axis of Vzz holds 1.60 electrons, and the two across it 1.86 each on average. These counts move charge from anions to cations, so they compare only between sites with like neighbours, and to about 0.03 electron. In our tests such counts followed large changes of a gradient, but not always those of about 10%.", "Where the asymmetry is near 1, Vzz's sign and axis say little."]}, "run_times": {"this_property": ["r²SCAN+rVV10 single point with electric field gradients (14 atoms, 72 k-points): 12 s on 16 vCPUs (AMD EPYC).", "r²SCAN+rVV10 single point (14 atoms, 72 k-points): 37 s on 16 vCPUs (Intel Xeon).", "Together these used 13 vCPU-minutes."]}}